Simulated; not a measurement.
{"formula": "MgHgO2", "space_group": "R-3m", "property": "point defect", "of": {"defect": "Hg on Mg's site"}, "method": {"name": "r²SCAN supercell at one k-point, searched from several starting structures in PBEsol, relaxed in VASP, given its energies by single points in our DFT code, corrected for its size, and set against HSE06's band edges", "program": "VASP 6.6.1 for the supercells' structures, with our DFT code for their energies, our DFT code for the band edges and the permittivity, and pydefect 0.10.1 for the correction", "known_error": "This sort of defect wasn't checked systematically, but donors' levels deeper than 0.1 eV were 0.4 eV from measured ones on average, and anion vacancies' 0.6 eV; formation energies were 0.5 eV off for Schottky and Frenkel pairs, nearly all in halides, and a like calculation of neutral oxygen vacancies was 0.8 eV off. All those tests but the oxygen vacancies' had VASP's energies for the supercells, and not our DFT code's. The cells weren't relaxed again in our DFT code, which would usually change the energies only slightly. A capture's relaxation and emission peak are more sensitive to that."}, "notes": ["Charges from +2 to −2 were calculated, in a supercell of 64 atoms whose images lie 9.5 Å apart. There, at one mean-value k-point, away from Γ, VASP relaxed 15 defect structures with PBEsol, and then, with r²SCAN, the best at each charge that the defect held. A relaxation stops, often at its first step in the second functional, once it is predicted to gain under 4 meV more in the first or 8 meV in the second, and that gain is counted. One that runs out of steps may have up to 50 meV left. The size correction (after Kumagai and Oba) uses a static permittivity of 7.3 to 9.9 by axis.", "The remaining notes are on the crystal's structure and ground state.", "The gap in r²SCAN is typically 20 to 30% too narrow, by our tests.", "With spin–orbit coupling a gap in r²SCAN is usually too narrow, so it needn't be nearer the real one than the gap without."], "caution": "Some of these results are doubtful; see the notes after them.", "values": {"host_band_gap_eV": 3.21, "stable_charges": null, "transition_levels": [{"charges": "+2/+1", "above_valence_band_eV": null, "below_conduction_band_eV": null}, {"charges": "+1/0", "above_valence_band_eV": null, "below_conduction_band_eV": null}], "formation_energy_with_fermi_level_at_valence_band_top_eV": {"+2": null, "+1": -0.26, "0": 0.81}, "formation_energy_with_fermi_level_in_mid_gap_eV": 0.81, "growth_for_these_energies": {"chemical_potentials_from_elements_at_0_K_eV": {"Hg": 0.0, "Mg": -5.13}, "in_equilibrium_with": ["elemental Hg", "solid MgO from the Materials Project"]}, "unpaired_electrons": {"+2": null, "+1": 1, "0": 0}, "capture_of_a_carrier": {"charge_before": 1, "captures": "electron", "zero_phonon_line_eV": 2.15, "relaxation_energy_eV": 0.38, "mean_phonon_energy_meV": 56, "huang_rhys_factor": null, "classical_barrier_to_nonradiative_capture_eV": null, "emission_peak_if_radiative_eV": 1.78, "emission_width_at_300_K_eV": 0.38}}, "structure": {"cell": {"a": 3.199, "c": 18.042}, "sites": [["Mg", "3a", 0, 0, 0], ["Hg", "3b", 0, 0, 0.5], ["O", "6c", 0, 0, 0.3905]], "relaxed_in": "r²SCAN", "starting_structure": "a calculated one, made by putting other elements into a structure from the Materials Project or the Crystallography Open Database and relaxing it with the learned potential PET-OMat"}, "ground_state": {"method": "r²SCAN", "program": "our DFT code", "energy_above_hull_meV_per_atom": 0, "magnetic_order": "none"}, "notes_on_the_results": {"notes": ["Aligned by the mean electrostatic potential, HSE06's valence-band top lies 0.79 eV below r²SCAN's, and its conduction-band bottom 0.02 eV above r²SCAN's, whose gap is 2.40 eV with the supercell's settings. These values leave out spin–orbit coupling, which narrows the ground state's gap by 0.13 eV. Unless it is said below, a deep level stays put while those edges move, so its depth changes by that edge's shift.", "The formation energies and levels are from single points in our DFT code with r²SCAN, at the same k-point, on the structures that VASP relaxed: the perfect cell's and the defect's at charges of +2, +1, 0 and −2, and also as the trapped hole distorts it. The elements' energies are our DFT code's too, as the chemical potentials are. The structures, the spins, the orbitals that decide which states count and the relaxation that follows a capture are VASP's. So are r²SCAN's own gap and band edges above.", "At a charge of 0, it has 6 O at 2.33 Å, where Mg had 6 O at 2.12 Å. At a charge of +1, with one unpaired electron and 84% of the atoms' spin on four O and one Hg, it has 6 O at 2.23 to 2.34 Å, where Mg had 6 O at 2.12 Å. At a charge of +2, with two unpaired electrons and 85% of the atoms' spin on one Hg and six O, it has 6 O at 2.22 Å, where Mg had 6 O at 2.12 Å.", "By these energies the crystal can't form from O₂ at 1000 K and 1 bar (−1.10 eV for O), so the growth that needs the least of that gas is taken, whether or not it is the best.", "At a charge of +1 the defect can capture an electron from the conduction-band bottom, which frees 2.15 eV. The atoms then move, by 1.6 amu^½ Å in mass-weighted distance, and give 0.38 eV to phonons, so the emission peaks at 1.78 eV. Of that relaxation, 0.15 eV is the correction for the cell's size, mostly for the ions' polarisation beyond it. The motion and its forces are only those within the cell. By the forces that set off that motion, the phonons' mean energy is 56 meV. That makes the band 0.34 eV wide at half its height in the cold, and 0.38 eV at 300 K. The classical barrier to capture and the Huang–Rhys factor are too sensitive to the small forces that were left on the initial structure to be given. Any error in HSE06's gap passes into these energies. Stiff modes rule the phonons' mean energy, so a Huang–Rhys factor made from it would be a lower bound. In our tests in GaN, this method's emission peaks were 0.15 to 0.9 eV too low.", "With the Fermi level at the valence-band top, the formation energy is 8.26 eV at a charge of −2. By these runs that charge is never stable, and in a larger cell the defect may not keep it.", "With the Fermi level near enough to the valence-band top its energy is below zero, so it would form until it had pushed the Fermi level back.", "Each charge's spin was chosen at a k-point that splits degenerate levels, and in PBEsol unless another came close there, so a higher one may be the true one. An electron that might trap itself beside it wasn't sought. Only the nearest neighbours are listed, so longer bonds may be left out. HSE06 often makes so wide a gap too narrow, by a few tenths of an eV or, in the widest, by over 2 eV, so levels may lie further from one edge or both than is given, and one just inside the true gap may be missed. The edges' error also passes into the formation energies of charged states, and of those with a shallow or localised carrier.", "With two or more holes, this defect may have a lower structure than the search found, since the atoms around it can then bond or move in more ways than were tried. So the values that this is likeliest to change aren't given, and the others are for the structures that were found."]}, "run_times": {"this_property": ["Our DFT code, r²SCAN single point, 7 runs: from 3 s (4 atoms, 196 k-points) to 51 s (64 atoms, 1 k-point) on 4 vCPUs, summing to 2.9 min.", "Our DFT code, HSE06 single point with band energies (4 atoms, 196 k-points, bands at 3 k-points): 15 s on 16 vCPUs (Intel Xeon).", "Our DFT code, r²SCAN single point with band energies, 2 runs (4 atoms, 432 k-points): 4 s (bands at 4 k-points) and 5 s (bands at 26 k-points) on 4 vCPUs (Intel Xeon).", "Our DFT code, r²SCAN DFPT Γ-point phonons, permittivity and Born charges with their ground state (4 atoms, 338 k-points, further k-points of its own for the field's response): 25 s on 4 vCPUs (Intel Xeon 6975P-C).", "pydefect, finite-size charge corrections, 22 runs: 2 to 6 s each on 4 vCPUs, summing to 75 s.", "Its runs, timed or not, include those on the perfect crystal, and any on an element, but not those behind its hull of competing phases."]}}